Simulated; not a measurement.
{"formula": "Mg2HgZnS4", "space_group": "I-42m", "property": "dielectric response", "method": {"name": "r²SCAN perturbation theory, at 0 K", "program": "dft", "known_error": "In our tests against measurements, in r²SCAN, electronic permittivities of main-group and closed-shell compounds were typically 4% too high (65 crystals), and static ones under 20 were 4% off (85, mostly measured at room temperature)."}, "notes": ["The indices and the reflectance, at normal incidence, hold well below the gap and above the vibrations, and the polarisability is by Clausius and Mossotti's relation. A single permittivity is a mean over directions, and the single index and the reflectance follow from the mean electronic permittivity. The principal indices are listed lowest first, and the birefringence is their spread.", "Tensors have x along a and y in the plane of a and b, and a Born tensor is that of the atom at its site's listed position, with a row for each direction of the field.", "The listed frequencies are harmonic, at Γ and transverse, with each degenerate set given once. Stability away from Γ wasn't calculated.", "The static permittivity is for a cell that keeps its shape, so it leaves out any part from a piezoelectric strain.", "The values leave out spin–orbit coupling.", "The remaining notes are on the crystal's structure and ground state.", "The gap in r²SCAN is typically 20 to 30% too narrow, by our tests."], "caution": "Some of these results are doubtful; see the notes after them.", "structure": {"cell": {"a": 5.691, "c": 11.155}, "sites": [["Mg", "4d", 0, 0.5, 0.25], ["Hg", "2a", 0, 0, 0], ["Zn", "2b", 0, 0, 0.5], ["S", "8i", 0.2326, 0.2326, 0.374]], "relaxed_in": "r²SCAN", "starting_structure": "a calculated one from the Alexandria database"}, "values": {"static_permittivity": 9.26, "electronic_permittivity": 5.08, "ionic_permittivity": 4.18, "refractive_index": 2.25, "principal_refractive_indices": [2.202, 2.28, 2.28], "birefringence": 0.078, "reflectance_below_the_gap": 0.149, "electronic_polarisability_Å3_per_formula_unit": 24.9, "static_permittivity_tensor": [[9.29, 0, 0], [0, 9.29, 0], [0, 0, 9.19]], "electronic_permittivity_tensor": [[5.2, 0, 0], [0, 5.2, 0], [0, 0, 4.85]], "born_charges_e": [{"site": "Mg", "mean": 1.95, "tensor": [[1.83, -0.19, 0], [0.19, 1.83, 0], [0, 0, 2.19]]}, {"site": "Hg", "mean": 2.4, "tensor": [[2.54, 0, 0], [0, 2.54, 0], [0, 0, 2.11]]}, {"site": "Zn", "mean": 2.02, "tensor": [[2.18, 0, 0], [0, 2.18, 0], [0, 0, 1.72]]}, {"site": "S", "mean": -2.08, "tensor": [[-2.09, -0.25, -0.02], [-0.25, -2.09, -0.02], [-0.01, -0.01, -2.05]]}], "infrared_active_frequencies_cm-1": [50, 64, 120, 203, 218, 258, 295, 333, 334, 349], "permittivity_that_each_adds": [0.37, 0.64, 0.01, 0.4, 0.37, 1.05, 0.07, 0.6, 0.06, 0.6], "other_optical_frequencies_cm-1": [145, 273, 275, 302, 347], "highest_polar_longitudinal_frequency_cm-1": 398}, "ground_state": {"method": "r²SCAN", "program": "dft", "energy_above_hull_meV_per_atom": 29, "magnetic_order": "none"}, "notes_on_the_results": {"notes": ["The k-mesh may be coarse for the vibrations. It wasn't refined further, since a small error in their forces would change the static permittivity by under 4%.", "Of the 4.18 that the ions add to the mean permittivity, 1.05 comes from the vibration at 258 cm⁻¹ (kinetic energy 60% S, 22% Zn and 17% Mg), 0.64 from that at 64 cm⁻¹ (44% Hg, 30% S and 23% Mg) and 0.60 from that at 349 cm⁻¹ (52% Mg and 48% S). The lowest vibration that adds 0.1 or more is at 50 cm⁻¹ (47% Hg, 34% Zn and 16% S), and adds 0.37. The polar vibrations' mean frequency, weighted by what each adds and taken over inverse squares, is 109 cm⁻¹.", "The lowest optical vibration's kinetic energy is 47% Hg, 34% Zn and 16% S, and the highest one's 52% Mg and 48% S."]}, "run_times": {"this_property": ["r²SCAN DFPT Γ-point phonons, permittivity and Born charges with their ground state (8 atoms, 75 k-points, further k-points of its own for the field's response): 23 s on 16 vCPUs (AMD EPYC)."]}}